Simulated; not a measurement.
{"formula": "Y7Cu3Te12", "space_group": "P1", "property": "electric field gradients and quadrupole couplings", "method": {"name": "r²SCAN+rVV10", "program": "our DFT code", "known_error": "In our tests on 74 crystals, 83 quadrupole couplings of various elements lay typically 10% from the measured ones, and within 25% four times in five, though small ones can be far off."}, "notes": ["The gradients are for atoms at rest. Vzz is the tensor's principal value of largest size. A coupling is the size of eQVzz/h, for the isotope's tabulated quadrupole moment Q (Stone, IAEA, INDC(NDS)-0833, 2021). A site's number counts its element's sites in the structure's order.", "Spin–orbit coupling is left out, which can move the gradients at and beside Te. In our tests it moved some heavy elements' by next to nothing, and Bi's in Bi₂Se₃ by over half.", "The remaining notes are on the crystal's structure and ground state.", "r²SCAN+rVV10 puts Cu's and Ag's filled d levels too high, so such a compound's gap is typically 0.6 to 1.1 eV too narrow, and can close.", "With spin–orbit coupling a gap in r²SCAN+rVV10 is usually too narrow, so it needn't be nearer the real one than the gap without."], "caution": "Some of these results are doubtful; see the notes after them.", "values": {"sites": {"Y1": {"Vzz_1e21_V_per_m2": 1.98, "asymmetry": 0.43}, "Y2": {"Vzz_1e21_V_per_m2": 0.83, "asymmetry": 0.52}, "Y3": {"Vzz_1e21_V_per_m2": -1.43, "asymmetry": 0.69}, "Y4": {"Vzz_1e21_V_per_m2": -2.38, "asymmetry": 0.66}, "Y5": {"Vzz_1e21_V_per_m2": -1.39, "asymmetry": 0.74}, "Y6": {"Vzz_1e21_V_per_m2": -0.63, "asymmetry": 0.6}, "Y7": {"Vzz_1e21_V_per_m2": 2.63, "asymmetry": 0.14}, "Cu1": {"Vzz_1e21_V_per_m2": 2.75, "asymmetry": 0.35, "Vzz_axis": "towards a neighbouring Te", "isotope": "63Cu", "quadrupole_coupling_size_MHz": 14.6, "highest_NQR_line_MHz": 7.45}, "Cu2": {"Vzz_1e21_V_per_m2": -0.54, "asymmetry": 0.8, "Vzz_axis": "at 31° to its shortest bond (to Te)", "isotope": "63Cu", "quadrupole_coupling_size_MHz": 2.86, "highest_NQR_line_MHz": 1.58}, "Cu3": {"Vzz_1e21_V_per_m2": -0.56, "asymmetry": 0.73, "Vzz_axis": "at 31° to its shortest bond (to Te)", "isotope": "63Cu", "quadrupole_coupling_size_MHz": 2.97, "highest_NQR_line_MHz": 1.61}, "Te1": {"Vzz_1e21_V_per_m2": 4.56, "asymmetry": 0.23}, "Te2": {"Vzz_1e21_V_per_m2": 4.42, "asymmetry": 0.13}, "Te3": {"Vzz_1e21_V_per_m2": 13.3, "asymmetry": 0.09}, "Te4": {"Vzz_1e21_V_per_m2": 12.7, "asymmetry": 0.84}, "Te5": {"Vzz_1e21_V_per_m2": 4.38, "asymmetry": 0.21}, "Te6": {"Vzz_1e21_V_per_m2": 4.67, "asymmetry": 0.13}, "Te7": {"Vzz_1e21_V_per_m2": -13.7, "asymmetry": 0.49}, "Te8": {"Vzz_1e21_V_per_m2": -9.64, "asymmetry": 0.85}, "Te9": {"Vzz_1e21_V_per_m2": 4.42, "asymmetry": 0.19}, "Te10": {"Vzz_1e21_V_per_m2": 4.57, "asymmetry": 0.13}, "Te11": {"Vzz_1e21_V_per_m2": -13.7, "asymmetry": 0.48}, "Te12": {"Vzz_1e21_V_per_m2": 13.5, "asymmetry": 0.9}}}, "structure": {"cell": {"a": 7.477, "b": 7.476, "c": 14.15, "alpha": 84.99, "beta": 79.92, "gamma": 59.98}, "sites": [["Y", "1a", 0, 0, 0], ["Y", "1a", 0.0856, 0.6687, 0.7438], ["Y", "1a", 0.1711, 0.3396, 0.4915], ["Y", "1a", 0.3275, 0.3332, 0.9998], ["Y", "1a", 0.498, 0.6656, 0.4915], ["Y", "1a", 0.6685, 0.6724, 0.9999], ["Y", "1a", 0.8414, 0.9957, 0.491], ["Cu", "1a", 0.5564, 0.3355, 0.3256], ["Cu", "1a", 0.6069, -0.0002, 0.175], ["Cu", "1a", 0.9429, 0.3344, 0.1748], ["Te", "1a", 0.0385, 0.3351, 0.8715], ["Te", "1a", 0.1268, 0.0032, 0.6211], ["Te", "1a", 0.2093, 0.671, 0.3616], ["Te", "1a", 0.2885, -0.0044, 0.1314], ["Te", "1a", 0.3765, 0.6658, 0.8727], ["Te", "1a", 0.4631, 0.3307, 0.6218], ["Te", "1a", 0.545, 0.9966, 0.3644], ["Te", "1a", 0.6162, 0.3409, 0.1301], ["Te", "1a", 0.7082, 0.0043, 0.8715], ["Te", "1a", 0.7909, 0.6677, 0.6212], ["Te", "1a", 0.8829, 0.3336, 0.3643], ["Te", "1a", 0.9607, 0.6682, 0.1326]], "relaxed_in": "r²SCAN+rVV10", "starting_structure": "a calculated one from the Materials Project"}, "ground_state": {"method": "r²SCAN+rVV10", "program": "our DFT code", "energy_above_hull_meV_per_atom": 15, "magnetic_order": "none"}, "notes_on_the_results": {"notes": ["By Löwdin's projections, Cu1's d orbitals hold 9.82 electrons, and dxy + dx²−y² − (dxz + dyz)/2 − dz² is 0.00, with z along the axis of Vzz; Cu2's d orbitals hold 9.82 electrons, and dxy + dx²−y² − (dxz + dyz)/2 − dz² is 0.00, with z along the axis of Vzz; Cu3's d orbitals hold 9.82 electrons, and dxy + dx²−y² − (dxz + dyz)/2 − dz² is 0.00, with z along the axis of Vzz. These counts move charge from anions to cations, so they compare only between sites with like neighbours, and to about 0.03 electron. A positive imbalance makes Vzz more positive, but uneven p orbitals, which aren't counted, often outweigh it.", "Where the asymmetry is near 1, Vzz's sign and axis say little.", "The remaining notes are on the crystal's structure and ground state.", "An estimate puts this formula's other structure higher. It rests on a stored DFT result in VASP's r²SCAN+rVV10, shifted by a fit to the scale of our DFT code's r²SCAN+rVV10. Only the shift depends on a structure that a learned potential relaxed.", "The ground state's band edges weren't searched for again with spin–orbit coupling, so its gap with that may be too wide."]}, "run_times": {"this_property": ["Our DFT code, r²SCAN+rVV10 single point with electric field gradients (22 atoms, 75 k-points): 65 s on 16 vCPUs (AMD EPYC).", "Our DFT code, r²SCAN+rVV10 single point (22 atoms, 75 k-points): 1.9 min on 16 vCPUs (AMD EPYC).", "Together these used 47 vCPU-minutes."]}}